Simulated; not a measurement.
{"formula": "Zn4P6ON12", "space_group": "I-43m", "property": "point defect", "of": {"defect": "Al on Zn's site"}, "method": {"name": "HSE06 supercell at one k-point, with the atoms held where r²SCAN left them after a search in PBEsol, and corrected for its size", "program": "VASP 6.6.1, with our DFT code for the band gap and the permittivities, and pydefect 0.10.1 for the correction", "known_error": "Twenty donors' levels were 0.13 eV from measured ones on average, but the eight deeper than 0.1 eV were 0.3 off and the worst 1.2."}, "notes": ["Charges from +1 to −1 were calculated, in a supercell of 92 atoms whose images lie 11.3 Å apart. There, at one mean-value k-point, away from Γ, VASP relaxed twelve defect structures with PBEsol, and then, with r²SCAN, the best at each charge that the defect held. A relaxation stops, often at its first step in the second functional, once it is predicted to gain under 4 meV more in the first or 8 meV in the second, and that gain is counted. One that runs out of steps may have up to 50 meV left. The size correction (after Kumagai and Oba) uses a static permittivity of 8.6.", "Only the nearest neighbours are listed, so longer bonds may be left out.", "The remaining notes are on the crystal's structure and ground state.", "The gap in r²SCAN is typically 20 to 30% too narrow, by our tests."], "caution": "Some of these results are doubtful; see the notes after them.", "structure": {"cell": {"a": 8.023}, "sites": [["Zn", "8c", 0.1483, 0.1483, 0.1483], ["P", "12d", 0.25, 0.5, 0], ["O", "2a", 0, 0, 0], ["N", "24g", 0.1374, 0.1374, 0.4015]], "relaxed_in": "r²SCAN", "starting_structure": "a calculated one from the Materials Project"}, "values": {"host_band_gap_eV": 4.64, "stable_charges": [1, 0, -1], "transition_levels": [{"charges": "+1/0", "above_valence_band_eV": 3.77, "below_conduction_band_eV": 0.86}, {"charges": "0/-1", "above_valence_band_eV": 3.86, "below_conduction_band_eV": 0.78}]}, "ground_state": {"method": "r²SCAN", "program": "our DFT code", "energy_above_hull_meV_per_atom": 0, "magnetic_order": "none"}, "notes_on_the_results": {"notes": ["VASP then ran HSE06 on three of the defect's structures and on the perfect cell, with the atoms held. Those are the states that were stable in r²SCAN or might become so, and the hybrid hasn't tested any other charge. The valence-band top is the perfect cell's highest level, moved by r²SCAN's step from its k-point to the true top, and the gap of 4.6 eV is HSE06's by our DFT code.", "As the Fermi level rises through the gap, the defect's charge goes from +1 to 0, then −1. (+1/0) lies 3.77 eV above the valence-band top and 0.86 eV below the conduction-band bottom. (0/−1) lies 3.86 eV above the valence-band top and 0.78 eV below the conduction-band bottom.", "Counting from the valence-band top, the study from r²SCAN's energies, in the same gap, has (+1/0) at 3.70 eV; (0/−1) at 3.75 eV.", "At a charge of +1, it has 1 O at 1.86 Å and 3 N at 1.92 Å, where Zn had 3 N at 2.03 Å and 1 O at 2.06 Å. At a charge of 0, with one unpaired electron and 67% of the atoms' spin on three Zn and one O, it has 1 O at 1.79 Å and 3 N at 1.91 Å, where Zn had 3 N at 2.03 Å and 1 O at 2.06 Å. At a charge of −1, it has 1 O at 1.71 Å and 3 N at 1.88 to 1.94 Å, where Zn had 3 N at 2.03 Å and 1 O at 2.06 Å, and lies 0.3 Å off the site, and one O atom has moved 1.1 Å off its site.", "The charge 0 is stable by only 0.04 eV, which is within this method's error, so it may not be stable at all. HSE06 often makes so wide a gap too narrow, by a few tenths of an eV or, in the widest, by over 2 eV, so levels may lie further from one edge or both than is given, and one just inside the true gap may be missed."]}, "run_times": {"this_property": ["Our DFT code, r²SCAN single point (23 atoms, 32 k-points): 6 s on 4 vCPUs (Intel Xeon 6975P-C).", "Our DFT code, HSE06 single point with band energies (23 atoms, 3×3×3 k-mesh, bands at 4 k-points): 37 s on 16 vCPUs (AMD EPYC).", "Our DFT code, r²SCAN single point with band energies (23 atoms, 5×5×5 k-mesh, bands at 4 k-points): 12 s on 4 vCPUs (Intel Xeon 6975P-C).", "Our DFT code, r²SCAN DFPT Γ-point phonons, permittivity and Born charges with their ground state (23 atoms, 32 k-points, further k-points of its own for the field's response): 49 s on 16 vCPUs (AMD EPYC).", "pydefect, finite-size charge corrections, 13 runs: 2 to 3 s each on 4 vCPUs, summing to 28 s.", "Its runs, timed or not, include those on the perfect crystal, and the semilocal search for the defect's structures."]}}